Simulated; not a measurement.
{"fragment": "CCHCHCO", "formula": "C4H2O", "face": "Ni(111)", "about": "Part of a network of reactions for the thermal atomic layer deposition of Ni on itself. The slab was cut from the crystal at rev-vdW-DF2's lattice (a = 3.497 Å), and is 6.1 Å thick, with its lowest 50% of atoms held. It's a magnet in rev-vdW-DF2, with up to 0.7 μB on an atom, and the learned potentials that proposed its structures take no spin. In rev-vdW-DF2's tests of this slab with Cl, CO and an adatom, a finer k-mesh than the energies' moved an energy of adsorption by up to 0.01 eV (0.8%), a wider cell (where the site was the same) by 0.007 eV (0.4%), and more held layers by 0.01 eV (0.6%), where the percentages are of those energies' mean size. r²SCAN+rVV10 makes the clean slab a stronger magnet than rev-vdW-DF2 does (0.81 μB an atom against 0.65), and can stand apart on it: counted from CH₄ and H₂, it puts a C atom 0.48 eV higher, against at most 0.13 on the pure metals without spin.", "method": "Plane-wave PAW DFT. rev-vdW-DF2 made the structures and vibrations, from starts that learned potentials proposed, and r²SCAN+rVV10, optB88-vdW and RPBE are single points on those structures. optB88-vdW is close kin to rev-vdW-DF2, so their agreement shows little, and RPBE has no dispersion, so it binds large fragments too weakly. A star marks what is adsorbed. Each fragment is alone in its cell on a clean face, where a film that grows is crowded and rough. Energies are electronic, with no zero-point energy unless they say so. The slab is Ni64, with its lowest 32 atoms held, in a cell of 0.85 nm² by 22.5 Å, with a dipole correction. Its k-mesh is 2×2 shifted for structures and 3×3 shifted for energies, which are extrapolated from a Gaussian smearing of 0.2 eV. Each energy had a search for lower electronic states. rev-vdW-DF2's also tested for a magnet, and the other methods have spin only where it found one. Free molecules and solids were relaxed in rev-vdW-DF2 too, in cells and meshes of their own, and each method has one cutoff for them and the slab. Atoms count as bonded within 1.22 times the sum of their covalent radii plus 0.1 Å, and hollows of different stacking aren't told apart. Wavenumbers are with the slab held still, so by the reduced mass the stretch of a bond to one of its atoms is too low, by up to about half where that atom is much the lighter.", "search": "The learned potential PET-MAD relaxed 112 starts, which were made by docking it at random sites. It then tried 96 changes to the lowest. Another learned potential relaxed 144 more starts. DFT relaxed 5 of the proposed structures.", "known_errors": ["Against 9 binding energies of H, O and small molecules on Ru, Rh and Ir, derived from measurements, the mean absolute error was 0.33 eV (29% of the mean size) in rev-vdW-DF2, 0.49 (43%) in r²SCAN+rVV10, 0.33 (29%) in optB88-vdW and 0.29 (25%) in RPBE. In rev-vdW-DF2, all of them were too strong. RPBE's error is mostly that of NH₃ and two alkanes, which it binds too weakly or not at all. In rev-vdW-DF2, 7 differences between them of over 0.2 eV (0.61 on average) were 25% off, and 100% had the right sign. So rev-vdW-DF2 missed our pass mark (0.2 eV and 25%, with differences under 50% off and 85% right in sign). Trends between faces are barely tested. No measured case had a halogen, a precursor or a large ligand, or was on Mo or a compound.", "A random 75 early fragments were searched again, about three times as hard and from another seed. In rev-vdW-DF2 that found a state over 0.1 eV lower (3% of a mean formation energy) in 6 of them, by at most 0.8 eV. The larger ones among them had had about 50 to 65 starts on PET-MAD, where later ones have 112."], "first_starts_that_became_something_else_on_PET-MAD": {"CHCH(C)CO*": 1, "CHCCHCO*": 1}, "formation_energy_eV": {"reaction": "4 CH4(g) + H2O(g) → CCHCHCO* + 8 H2(g)", "rev-vdW-DF2": 5.01, "r²SCAN+rVV10": 5.72, "optB88-vdW": 4.95, "RPBE": 6.64, "range": "1.69 eV, 30% of their mean size (0.77 eV without RPBE)", "signs": "agree"}, "in_rev-vdW-DF2": {"bonded": "C to 3 Ni; C to 2 Ni; O to 1 Ni", "bonds_to_the_slab_Å": {"C1–Ni(s)": [1.84, 1.85, 1.88], "C6–Ni(s)": [1.89, 2.15], "O7–Ni(s)": [1.95]}, "own_bonds_Å": {"C1–C2": 1.43, "C2–H3": 1.1, "C2–C4": 1.38, "C4–H5": 1.09, "C4–C6": 1.45, "C6–O7": 1.29}, "bader_charge_e": -0.84, "bader_charges_e": {"C1": -0.45, "C2": 0.0, "H3": 0.07, "C4": -0.0, "H5": 0.06, "C6": 0.48, "O7": -1.01}, "work_function_eV": {"clean": 5.33, "with_it": 4.79}, "d_band_centre_of_the_bonded_atoms_when_clean_eV": -1.46, "moment_of_the_cell_μB": {"clean": 41.45, "with_it": 39.04}, "largest_move_of_a_slab_atom_Å": 0.18, "wavenumbers_cm-1": "93 106 166 233 325 347 362 455 484 544 685 731 899 988 1121 1144 1269 1357 1410 3023 3057", "poses_and_their_eV_above_it_on_the_structures_mesh": [["C to 3 Ni; C to 2 Ni; O to 1 Ni", 0.0], ["C to 3 Ni (×2); C to 1 Ni (×2); O to 1 Ni", 0.04], ["C to 3 Ni; C to 2 Ni; O to 1 Ni", 0.07], ["C to 3 Ni (×2); C to 1 Ni (×2); O to 1 Ni", 0.08], ["C to 3 Ni (×2); C to 1 Ni; O to 1 Ni", 0.09]], "structure_Å": "C1 0.00 0.00 1.22; C2 0.32 -0.56 2.49; H3 -0.21 -0.17 3.37; C4 1.23 -1.58 2.69; H5 1.42 -1.95 3.70; C6 1.98 -2.23 1.63; O7 2.87 -3.13 1.92; Ni(s) -0.18 -1.34 -0.04; Ni(s) -1.33 0.82 0.17; Ni(s) 1.15 0.86 0.06; Ni(s) 1.09 -3.41 0.07; Ni(s) 2.36 -1.30 0.02; Ni(s) 3.61 -3.45 0.14"}, "run_times": ["a search for a fragment's poses with the learned potential PET-MAD (71 atoms): 588 s on 16 vCPUs (AMD EPYC).", "relaxations with a learned potential, and not DFT (71 atoms): 17 s on one shared H100.", "rev-vdW-DF2 relaxation of a slab, 6 runs (64 to 71 atoms): 78 to 391 s each on 16 vCPUs (AMD EPYC, Intel Xeon).", "rev-vdW-DF2 single point on a slab, with a search for lower electronic states, 4 runs (64 to 71 atoms): 145 to 284 s each on 16 vCPUs (AMD EPYC, Intel Xeon).", "r²SCAN+rVV10 single point on a slab, with a search for lower electronic states, 2 runs (64 to 71 atoms): 407 to 550 s each on 16 vCPUs (AMD EPYC, Intel Xeon).", "optB88-vdW single point on a slab, with a search for lower electronic states, 2 runs (64 to 71 atoms): 132 to 158 s each on 16 vCPUs (AMD EPYC).", "RPBE single point on a slab, with a search for lower electronic states, 2 runs (64 to 71 atoms): 138 to 316 s each on 16 vCPUs (AMD EPYC, Intel Xeon).", "rev-vdW-DF2 force constants of an adsorbate by finite differences in the DFT code, 2 runs (71 atoms): 425 to 1,412 s each on 16 vCPUs (AMD EPYC, Intel Xeon)."]}